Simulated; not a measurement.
{"formula": "V2CrRh", "space_group": "P4/mmm", "property": "relaxed structure and formation energy", "method": {"name": "r²SCAN", "program": "dft", "known_error": "On magnetic metals in our tests, it missed measured formation enthalpies by 0.08 eV per atom and volumes by 2% on average. Its competing phases and elements may have used any of our builds. Put on one zero, their energies agreed within 0.13 meV per atom in nine of ten, but about one magnetic run in fifty ended in another state."}, "notes": ["A learned potential took the relaxation's first steps, and DFT finished it. No distortion of lower symmetry was looked for, except any that an order of spins or orbitals brings, so the crystal may be unstable against one.", "The hull is built from a list of measured and predicted phases of these elements, in the same method. Most of those were relaxed by a learned potential and then loosely by DFT, which in a few left the potential's cell as it was.", "In our tests the cohesive energies of 22 transition metals missed by 0.4 eV per atom on average, and a compound carries its elements' errors in proportion.", "The states at the Fermi level are averaged over about 0.1 eV.", "The formation energy is relative to bcc V, antiferromagnetic bcc Cr and fcc Rh.", "Our list of phases has no other structure of this formula, so none was compared.", "r²SCAN puts the magnetic metals Cr, Fe and Co too low in energy beside many of their compounds, so one that has been made can seem unstable, most of all where that element is among its competing phases. In our tests, the formation energies of CoSb, Co₂P, Zr₂Co, HfCo₂, FeGe, FeSi and Cr₃Si lay about 0.1 to 0.2 eV per atom above measured ones, but those of Pt's alloys with Cr or Fe (CrPt₃, FePt, FePt₃ and Fe₃Pt) lay about as far below.", "r²SCAN can give a metal moments that are too large, or that the real one lacks, and can choose the wrong order."], "values": {"formation_energy_eV_per_atom": -0.222, "energy_above_hull_meV_per_atom": 72, "cohesive_energy_eV_per_atom": 4.79, "band_gap_eV": 0.0, "states_at_fermi_level_per_eV_per_atom": 0.8, "unenhanced_sommerfeld_coefficient_mJ_per_K2_per_mol_of_atoms": 1.88, "density_g_per_cm3": 7.91, "volume_Å3_per_atom": 13.47, "magnetic_order": "ferrimagnetic", "kind_of_order_is_decided_in_this_method": true, "net_moment_μB_per_formula_unit": 1.09, "dimensions_of_bonding": 3, "is_polar": false, "nearest_neighbours_Å": {"V–Cr": 2.6, "V–Rh": 2.6}, "neighbours": {"V": "4 Cr at 2.60 Å, 4 Rh at 2.60 Å and 6 V (2 at 2.96 and 4 at 3.02 Å)", "Cr": "8 V at 2.60 Å, 2 Cr at 2.96 Å and 4 Rh at 3.02 Å", "Rh": "8 V at 2.60 Å, 2 Rh at 2.96 Å and 4 Cr at 3.02 Å"}, "lowest_mixture_of_other_formulas": [{"formula": "V3Rh", "space_group": "Pm-3n", "share_of_atoms": 0.5, "formation_energy_eV_per_atom": -0.365, "structure_is_from": "the Materials Project"}, {"formula": "VRh", "space_group": "Cmmm", "share_of_atoms": 0.25, "formation_energy_eV_per_atom": -0.442, "structure_is_from": "the Materials Project"}, {"formula": "Cr", "share_of_atoms": 0.25}], "energy_above_that_mixture_meV_per_atom": 72}, "structure": {"cell": {"a": 4.266, "c": 2.96}, "sites": [["V", "2e", 0, 0.5, 0.5], ["Cr", "1a", 0, 0, 0], ["Rh", "1c", 0.5, 0.5, 0]], "relaxed_in": "r²SCAN", "before_relaxation": {"source": "a calculated one from the Alexandria database", "space_group": "P4/mmm", "cell": {"a": 4.17, "c": 3.024}, "sites": [["V", "2e", 0, 0.5, 0.5], ["Cr", "1a", 0, 0, 0], ["Rh", "1c", 0.5, 0.5, 0]]}}, "run_times": {"relaxation_and_ground_state": ["The learned potential PET-OMat, first guess at the structure, which DFT may not use (4 atoms): 8 s on 4 vCPUs (AMD EPYC).", "r²SCAN single point, 15 runs (spin-polarised): from 10 s (4 atoms, 160 k-points) to 7.2 min (8 atoms, 400 k-points, light settings) on 4 vCPUs (Intel Xeon), summing to 36 min.", "r²SCAN single point (8 atoms, 8×8×8 k-mesh, spin-polarised, light settings): 53 s on 16 vCPUs (Intel Xeon).", "r²SCAN relaxation, 3 runs (4 atoms): from 14 s (700 k-points, 5 steps) to 19 s (700 k-points, spin-polarised, 7 steps) on 4 vCPUs (Intel Xeon), summing to 48 s.", "r²SCAN relaxation, 3 runs (4 atoms): from 6 s (3,840 k-points, 7 steps) to 26 s (3,872 k-points, spin-polarised, 5 steps) on 16 vCPUs, summing to 52 s.", "r²SCAN single point, 11 runs (light settings): from 8 s (4 atoms, 882 k-points) to 73 s (8 atoms, 448 k-points, spin-polarised) on 4 vCPUs (Intel Xeon), summing to 3.2 min.", "r²SCAN single point with band energies (4 atoms, 3,872 k-points, bands at 354 k-points, spin-polarised): 14 s on 16 vCPUs (Intel Xeon).", "Together these used 3.2 vCPU-hours."]}}